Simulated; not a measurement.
{"film": "amorphous In–Ga–Zn oxide (In:Ga:Zn = 10:1:1)", "defect": "a doubly ionised oxygen vacancy", "series": "Oxygen vacancies in whole cells of amorphous In–Ga–Zn oxides, from film to film", "method": "Plane-wave PAW DFT in our DFT code, at the one k-point (¼, ¼, ¼) and at the film's own fixed lattice. r²SCAN found the structures, with the middle of a smooth cutoff at 330 eV in the searches and then at 540 eV. HSE06, DD-PBE0 and HISS are single points at those structures, at 510 eV. DD-PBE0 has 1/ε∞ = 0.25 of exact exchange, by the film's calculated ε∞, and HISS is a double range-separated hybrid. An even number of electrons was relaxed without spin, and then tested for a lower magnetic state in r²SCAN, but not in the hybrids. \"HSE06, relaxed\" has each structure converged again in HSE06. The search alone was at the k-point (½, ½, ½). A site is named by the metals about its O in the perfect film. A vacancy's site is the O's place that is left over when all O are matched to those by the least movement. The vacancy was relaxed at every O, and again with each near O halfway into it. Further starts came from a learned potential, which relaxed nine hard shakes at every O, and annealed the 16 lowest sites for 16 ps at up to 900 K. The neutral vacancy was relaxed at every O and about the lowest ionised forms, with metals drawn together, but had no anneal of its own, which may raise the level. A neutral form counts only if it keeps its electrons, though one that gives them to the conduction band may lie lower. A minimum or a hop wasn't kept if its atoms that move over 0.5 Å (16 or more, for a neutral form) form a chain across the cell, and so join their own images. A glass can relax for good when it's disturbed. So at low or limiting minima the defect was undone and the film relaxed, and any gain of over 0.05 eV was added back there, and at each minimum that is nearer to that film than to the first. That test can miss a gain, so a low site may still owe some of its depth to one. It can also find a gain that a form hadn't taken, which puts that form too high. A vacancy's O was put back in its own place and in other holes, 24 of them for the lowest sites. A minimum's chain across the cell was counted from the first film. But once the search had ended, up to two refused minima of charge +2 were tested further, if they lay over 0.05 eV under the lowest and had no chain as counted from a film that had relaxed for good. Each was kept if it stayed that low after more tests for a gain, and also after allowing for its change against plain vacancies in a cell four times as large. A gain that those tests found was also added back at any kept minimum that is nearer to its film than to every earlier one. The table's energies are r²SCAN single points at 540 eV on the search's structures. An O's lowest minimum may also be one that the search for hops came upon, and the low sites were searched hardest. The cell's lowest were relaxed again at 540 eV. A linear fit of ours, of the hybrids' energies to interatomic distances, then picked any further minima of charge +2 that a hybrid might put under the lowest, and up to three of those were converged too. One was passed over if it lay in another relaxed film, or if its own or a neighbour's undoing showed a gain in r²SCAN, or by that fit one of over half its depth in a hybrid. No value is the fit's. A formation energy has the Fermi level at the same method's conduction edge, with the atoms at rest, counts O from ½O₂ and H from ½H₂, and has Kumagai and Oba's correction for a charge's images, as the mean over the cell's converged structures at that charge. The level is the Fermi level at which the lowest forms that were found at the two charges tie, wherever they lie in the cell. It's counted from that edge, so one in the gap is negative. Lengths, charges and harmonic wavenumbers are r²SCAN's. In, Ga and Zn count as bonded to O within 2.65, 2.35 and 2.5 Å, and to H within 2.45, 2.2 and 2.25. A bond to O is broken or made if it passes that by 0.15 Å on both sides.", "film's_making": "The film is modelled by 7 cubic, periodic and stoichiometric cells of 177 atoms, with no surface and no hydrogen of their own. A learned potential cooled each from a melt, at 30 K/ps from 1,900 to 700 K, at no pressure. Most compositions were cooled more slowly, but those like this one then tend to crystallise. 1 more of this film's cells was dropped for beginning to crystallise. r²SCAN relaxed the cells to zero pressure, though a cube keeps a shear stress of about 1 GPa, and aged them: it put a vacancy (neutral, and +2) or a proton at each O, or a hydride beside each metal atom, relaxed, undid that and relaxed again, and kept any form that was over 0.04 eV lower with no O–O or metal–metal bond. A wider search can still find lower ones. A sputtered or ALD film isn't made so, and its structure may differ.", "known_errors": "In six cells of different compositions, r²SCAN's search for the ionised vacancy went on with more starts at every O, about 65% more hops and a longer anneal at 1,000 K, which lowered the lowest site in two, by 0.05 and 0.15 eV (2 and 10% of the long-range barrier). None of those cells was of lowered density. A minimum that is nearer to several relaxed films than to the first takes the greatest of their gains, which may be too much. At the search's own sites every method takes r²SCAN's gain, which the lowest has in about a third of the cells. Some of a site's depth in a hybrid may be a gain of the film's that r²SCAN lacks. The remaining tests were of defects at single sites in such films. Forms in five compositions were relaxed again in cells eight times as large, in r²SCAN at the lower cutoff and with no new search. Some bare vacancies then gave their electrons to the band, and fell by 0.4 to 1.5 eV (30% of r²SCAN's gap or more), so the small cell can hold forms that a film wouldn't. They were all three neutral ones whose filled level lay within 0.3 eV of the conduction edge, three of 13 from there to 0.7, and seven of nine at +1 within 0.6, but none of 13 deeper forms. With electrons kept at the defect, 39 levels moved by 0.05 eV (root mean square; 4% of that gap), and 81 formation energies by 0.06, but 20 others, in which more than five atoms move over 0.5 Å, by 0.18 (15%). At the same structures, 16 r²SCAN levels differed in VASP by 0.04 eV, and 40 formation energies by 0.07 (root mean squares; 3 and 5% of the gap). From each method's conduction edge, 29 levels lay on average 0.57 eV higher in r²SCAN than in the RPA with G₀W₀'s edge, and 0.40 higher in HSE06 (19 and 14% of G₀W₀'s gap). DD-PBE0's and HISS's differed from the RPA's by 2 and 5% of it (root mean squares), though their gaps are 17% wider.", "lab_check": "We found no measured thermodynamic level or formation energy of this defect in an amorphous film, so those and their trends with composition are unchecked. In crystalline ZnO, each method makes the vacancy deep, with no stable +1 charge, as is observed. Its filled level's depth there was 32% (1.0 eV) less than its absorption peak's energy in HSE06, which misses our bar of 0.8 eV, and 9 to 11% less in DD-PBE0 and HISS. With no bar set, 53 neutral vacancies' filled levels in amorphous InGaZnO₄ were compared with the mean optical depths of states in two sorts of transistor, which were put down to vacancies only by comparison with DFT. On average HSE06's were 17 and 31% too shallow, DD-PBE0's 36 and 13% too deep, and HISS's within 15%. HSE06's gap of amorphous InGaZnO₄ is 21% under measured ones, and DD-PBE0's and HISS's are 8 to 9% over.", "cell": {"name": "cell 1", "atoms": "In60 Ga6 Zn6 O105", "side_Å": 13.34, "film's_density_g/cm³": 6.57, "defects_per_cm³": "4e+20"}, "table_in_r²SCAN": {"columns": "the O that was taken out and its metals; after a plain relaxation, the O whose place is vacant, the furthest move of an atom in Å and the energy; and the energy of the lowest minimum that was found with the first O's place vacant. Energies are in eV, over the table's lowest.", "rows": ["72 In3Zn 72 0.6 1.51 1.51", "73 In4 73 0.7 1.76 1.76", "74 In3 74 0.9 0.56 0.56", "75 In3 75 1.5 1.72 1.72", "76 In3Zn 76 0.8 2.14 1.53", "77 In3Zn 77 0.6 1.67 1.19", "78 In2Ga 105 2.9 0.40 2.18", "79 In3Zn 79 1.2 1.52 1.52", "80 In4 80 1.0 2.51 2.51", "81 In3Zn 81 0.8 0.64 0.62", "82 In3Zn 82 0.6 2.47 2.47", "83 In3 83 0.6 2.21 2.17", "84 In2Ga 84 0.8 2.55 2.24", "85 In3 85 1.0 2.18 1.74", "86 In2Ga 149 2.7 1.15 none", "87 In3 87 0.5 1.28 1.06", "88 In2Ga 88 1.0 1.14 0.68", "89 In2Zn2 89 0.3 1.89 1.88", "90 In3 90 0.6 1.35 1.35", "91 In3Ga 91 0.9 1.50 1.32", "93 In3Zn 93 0.8 2.08 2.08", "94 In3 153 2.0 0.52 1.32", "95 In2Zn 95 0.7 2.69 2.21", "96 In4 96 1.3 1.68 1.68", "97 In4 97 0.5 0.95 0.73", "98 In3Zn 98 0.6 1.20 1.20", "99 InGa2 91 2.0 1.50 1.66", "100 In4 153 2.7 0.84 2.27", "101 In4 101 0.4 2.22 2.22", "102 In4 102 0.7 1.12 1.03", "103 In2Ga 103 1.4 2.28 2.05", "104 In3Ga 104 1.1 2.73 2.73", "105 In3Ga 105 1.0 0.40 0.40", "106 In3 106 1.1 0.49 0.00", "107 In3Zn 107 0.9 1.96 1.96", "108 In4 108 0.3 1.27 1.20", "109 In3 109 1.2 1.55 0.95", "110 In4 110 0.6 1.70 1.70", "111 In2Ga 111 1.0 1.46 1.46", "112 In3Zn 112 0.6 1.17 1.17", "113 In3Ga 113 1.2 2.30 2.30", "114 In4 114 0.7 1.39 1.39", "115 In3 115 0.9 2.47 2.47", "116 In3Zn 116 0.6 1.84 1.77", "117 In4 117 0.7 1.81 1.81", "118 In2Zn 118 1.4 1.45 1.45", "119 In4 119 0.4 1.95 1.95", "120 In4 120 0.8 1.50 1.19", "121 In2Ga 121 1.4 1.67 1.67", "122 In2Ga 122 0.6 1.31 1.24", "123 In2GaZn 123 0.6 1.45 1.45", "124 In3Zn 124 1.4 0.68 0.52", "125 In3Ga 125 1.2 2.43 2.43", "126 In4 126 0.6 1.62 1.42", "127 In3Ga 127 1.2 1.72 1.63", "128 In3 128 1.3 1.34 1.34", "129 In4 129 0.7 0.98 0.95", "130 In3 118 1.7 1.45 none", "131 In3 131 0.8 1.63 1.63", "132 In4 132 0.5 2.20 2.20", "133 In2Zn 156 2.0 0.65 1.02", "134 In3 168 1.5 1.50 0.99", "135 In3 135 0.9 1.60 1.44", "136 In3Ga 136 0.6 2.06 1.92", "137 In4 137 0.8 1.00 0.98", "138 In4 138 0.9 1.70 1.70", "139 In3 139 0.9 1.79 1.69", "140 In4 140 0.9 2.00 2.00", "141 In4 141 0.9 2.90 2.90", "142 In3 142 0.9 1.20 1.20", "143 In4 143 0.8 1.59 1.58", "144 In4 144 0.5 1.54 0.93", "145 In3 145 1.1 1.93 1.93", "146 In3 108 2.5 1.27 1.60", "147 In2GaZn 147 1.4 1.66 1.66", "148 In3 148 0.9 1.52 1.52", "149 In2GaZn 149 0.6 1.15 0.73", "150 In3Zn 150 1.1 1.97 1.97", "151 In4 151 1.0 1.07 0.60", "152 In2Zn 152 0.4 2.45 2.45", "153 In3Zn 153 0.7 0.84 0.39", "154 In4 154 0.6 1.82 1.15", "155 In2Ga 155 1.2 2.89 2.89", "156 In3 156 0.9 0.65 0.65", "157 In4 157 0.4 2.41 1.66", "158 In4 158 0.5 0.64 0.58", "159 In4 159 0.5 1.62 1.45", "160 In3Ga 99 1.7 1.82 none", "161 In3 161 0.9 1.62 1.55", "162 In4 162 0.5 1.67 1.67", "163 In2GaZn 163 0.7 2.70 1.36", "164 In4 164 0.6 1.22 1.19", "165 In3 165 0.9 1.46 1.46", "166 In3Ga 166 0.9 2.67 1.92", "167 In4 153 2.7 0.84 1.97", "168 In3Zn 168 0.7 1.67 1.07", "169 In4 169 0.6 1.99 1.79", "170 In4 170 0.9 1.60 1.58", "171 In3 171 0.8 1.06 1.06", "172 In3Zn 172 0.4 2.60 2.18", "173 In4 74 3.0 0.56 none", "174 In4 174 0.7 1.63 1.17", "175 In4 175 1.3 1.13 1.09", "176 In4 176 1.0 1.54 1.54"], "after_a_plain_relaxation": {"mean_eV": 1.6, "standard_deviation_eV": 0.59, "mean_by_metals_eV": {"In3": "1.43 at 24 sites", "In4": "1.55 at 36 sites", "In3Zn": "1.62 at 16 sites", "In2Ga": "1.65 at 9 sites", "In2GaZn": "1.74 at 4 sites", "In2Zn": "1.81 at 4 sites", "In3Ga": "1.96 at 9 sites"}}}, "O_whose_plain_relaxation_failed_or_spanned_the_cell": {"In3Ga": 1}, "cell's_gap_eV": {"r²SCAN": 1.03, "HSE06": 2.08, "DD-PBE0": 2.76, "HISS": 2.98, "HSE06, relaxed": 2.15}, "lowest_at_charge_+2": [{"site": "O 106 (In3)", "its_metals_in_the_perfect_film_(and_how_many_O_each_has)": "In at 2.06 Å (5 O), In at 2.08 Å (6 O), In at 2.13 Å (5 O)", "film's_change": {"furthest_move": "O by 2.02 Å", "move_over_0.5_Å": "24 O, 13 In, 2 Zn and 1 Ga", "bonds_broken": "19 In–O, 1 Ga–O and 2 Zn–O", "bonds_made": "18 In–O, 1 Ga–O and 1 Zn–O"}, "notes": ["The site and the change that are given are counted from the first film, by which this form spans the cell. It lies nearer to a film that has itself relaxed, in which it's the vacancy of an O on In4, 4.9 Å from that site, and moves 9 atoms by over 0.5 Å. It was kept after the search had ended, so no hop from it or neutral form about it was tried, and the barrier and D take the search's way across, which wasn't sought in its own film.", "In r²SCAN at the search's settings it lies 0.38 eV (23% of the long-range barrier) under the lowest site that the search kept. Relaxed again in a cell four times as large, where its form may change, it rises by 0.15 eV (9%) against plain vacancies, which isn't included.", "Its own film has gained 0.15 eV in the search's r²SCAN, and at the higher cutoffs 0.14 eV in r²SCAN, −0.03 eV in HSE06, −0.03 eV in DD-PBE0 and −0.25 eV in HISS. Each method had its own gain added back, with HSE06's for relaxed HSE06. Where that comes to under zero, nothing was added. For D that gain is a free energy, with both films' vibrations, and is never under zero. The search's own sites lack those corrections, so their shares of the time don't quite compare, and for D at the edge the neutral form has the vibrations of the lowest of them."]}, {"site": "O 153 (In3Zn)", "its_metals_in_the_perfect_film_(and_how_many_O_each_has)": "Zn at 1.96 Å (5 O), In at 2.15 Å (5 O), In at 2.20 Å (6 O), In at 2.24 Å (6 O)", "film's_change": {"furthest_move": "O by 1.44 Å", "move_over_0.5_Å": "8 O and 2 In", "bonds_broken": "5 In–O and 1 Ga–O", "bonds_made": "4 In–O"}, "formation_energy_eV": {"r²SCAN": 1.41, "HSE06": 1.49, "DD-PBE0": 2.11, "HISS": 2.58, "HSE06, relaxed": 1.55}}], "lowest_at_charge_0,_from_232_starts": [{"site": "O 133 (In2Zn)", "trapped_electrons": {"of_the_highest_filled_level": "In with 4 O has 25% (and gains 0.69 e), Zn with 3 O has 19% (and gains 0.34 e)", "closest_of_those_metals": "In–Zn at 2.77 Å, against 3.31 in the perfect film"}, "film's_change": {"furthest_move": "O by 0.40 Å"}, "formation_energy_eV": {"r²SCAN": 2.69, "HSE06": 2.49, "DD-PBE0": 2.51, "HISS": 2.92, "HSE06, relaxed": 2.46}, "notes": ["Here, in r²SCAN, the highest filled level lies over the conduction edge or within 0.3 eV of it, so in a larger cell the band may take its electrons."]}, {"site": "O 94 (In3)", "trapped_electrons": {"of_the_highest_filled_level": "In with 4 O has 19% (and gains 0.63 e), In with 4 O has 14% (and gains 0.51 e)", "closest_of_those_metals": "In–In at 2.90 Å, against 3.54 in the perfect film"}, "film's_change": {"furthest_move": "In by 0.38 Å"}, "atoms_within_3.5_Å_xyz": "In 1.37 -0.16 0.91; In -1.33 0.88 0.80; In -0.49 -0.30 -2.22; O -1.25 -1.94 -0.98; O -1.87 1.18 -1.50; O 2.76 0.55 -0.60; O 2.02 -2.09 0.08; O 0.62 1.60 -2.55; O -0.93 0.64 2.96; O -2.99 -0.46 0.95; O 1.11 -1.72 -2.50; In -2.18 -2.36 1.00; In 0.51 -3.23 -0.86", "formation_energy_eV": {"r²SCAN": 2.76, "HSE06": 2.54, "DD-PBE0": 2.55, "HISS": 2.97, "HSE06, relaxed": 2.53}}, {"site": "O 134 (In3)", "trapped_electrons": {"of_the_highest_filled_level": "In with 4 O has 22% (and gains 0.69 e), In with 5 O has 13% (and gains 0.37 e)", "closest_of_those_metals": "In–In at 2.97 Å, against 3.56 in the perfect film"}, "film's_change": {"furthest_move": "In by 0.41 Å"}, "atoms_within_3.5_Å_xyz": "In -0.68 0.73 1.27; In 0.46 1.25 -1.42; O 0.98 -0.95 -1.84; In 1.36 -1.90 0.02; O -0.72 -2.44 -0.11; In -1.13 -1.50 -2.04; O -1.46 0.62 -2.42; O 0.71 0.15 2.84; O 2.90 -0.41 0.65; O -2.58 1.59 0.28; O -2.31 -0.38 2.20; Zn -1.90 -2.26 1.43; O 2.07 2.48 1.21", "formation_energy_eV": {"r²SCAN": 2.83, "HSE06": 2.6, "DD-PBE0": 2.62, "HISS": 3.04, "HSE06, relaxed": 2.59}}], "level_(+2/0)_from_the_conduction_edge_eV": {"r²SCAN": 0.84, "HSE06": 0.71, "DD-PBE0": 0.41, "HISS": 0.33, "HSE06, relaxed": 0.67}, "methods_agree_on_its_sign": true, "notes": ["The defect was undone at 57 minima of charge +2, and gains of up to 0.15 eV were added back at 26 of all 426."], "run_times": ["rough r²SCAN relaxations of a search, in our DFT code, 100 runs (176 to 177 atoms): 41 to 872 s each on 8 vCPUs (AMD EPYC, Intel Xeon).", "relaxations with a learned potential, and not DFT, 2 runs (176 atoms): 74 to 89 s each on one shared H100.", "anneals by molecular dynamics, and relaxations with a learned potential, and not DFT, 2 runs (176 atoms): 359 to 383 s each on one shared H100.", "r²SCAN single points at the search's sites, with the search for lower states, in our DFT code, 7 runs (176 atoms): 57 to 123 s each on one H200.", "r²SCAN single points at the search's sites, with the search for lower states, in our DFT code (176 atoms): 10 s on one H100.", "rough r²SCAN relaxations of a search, in our DFT code, 30 runs (176 atoms): 9 to 68 s each on one H200.", "r²SCAN relaxation and single point, in our DFT code, 11 runs (176 to 177 atoms): 12 to 23 s each on one H200.", "single points in HSE06, DD-PBE0, HISS, with the search for lower states, in our DFT code, 22 runs (176 to 177 atoms): 38 to 63 s each on one H200.", "HSE06 relaxation and single point, in our DFT code, 11 runs (176 to 177 atoms): 20 to 40 s each on one H200.", "single points in r²SCAN, HSE06, DD-PBE0, HISS, with the search for lower states, in our DFT code (177 atoms): 138 s on one H200.", "single points in HSE06, with the search for lower states, in our DFT code (177 atoms): 45 s on one H200.", "the whole cell's rough r²SCAN force constants, by finite differences, in our DFT code, 18 runs (176 atoms): 133 to 232 s each on one H200.", "r²SCAN saddle search and single point, in our DFT code, 11 runs (176 atoms): 13 to 25 s each on one H200.", "HSE06 saddle search and single point, in our DFT code, 10 runs (176 atoms): 31 to 85 s each on one H200.", "the molecule O₂ in each method, in our DFT code (2 atoms): 82 s on one H200.", "r²SCAN relaxation and single point, in our DFT code, 2 runs (176 to 177 atoms): 396 to 443 s each on 8 vCPUs (Intel Xeon).", "single points in HSE06, DD-PBE0, HISS, with the search for lower states, in our DFT code, 7 runs (176 to 177 atoms): 42 to 59 s each on one H100.", "HSE06 relaxation and single point, in our DFT code (176 atoms): 27 s on one H100.", "the whole cell's rough r²SCAN force constants, by finite differences, in our DFT code, 8 runs (176 to 177 atoms): 153 to 183 s each on one H100.", "r²SCAN saddle search and single point, in our DFT code, 5 runs (176 atoms): 323 to 553 s each on 8 vCPUs (AMD EPYC, Intel Xeon).", "HSE06 saddle search and single point, in our DFT code, 5 runs (176 atoms): 35 to 60 s each on one H100."]}